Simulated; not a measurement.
{"formula": "Ba10Ag4Au", "space_group": "R-3m", "property": "Bader charges", "method": {"name": "r²SCAN, with Bader's analysis of the density", "program": "our DFT code", "known_error": "In our tests on over 100 crystals, our DFT code's and VASP's mean charges of an element differed by 0.01 e in the median, and by about 0.3 e at most, in perchlorates, where our DFT code's match a calculation with all the electrons."}, "notes": ["A Bader charge is not an oxidation state: in a salt it's usually smaller, and in an alloy it also counts how the atoms share the space.", "Our own script averages the atoms' charges, and gives any maximum of the density on a bond between two like atoms of a non-metal or metalloid to those atoms.", "The values leave out spin–orbit coupling."], "caution": "Some of these results are doubtful; see the notes after them.", "structure": {"cell": {"a": 5.705, "c": 70.502}, "sites": [["Ba", "6c", 0, 0, 0.0478], ["Ba", "6c", 0, 0, 0.1499], ["Ba", "6c", 0, 0, 0.251], ["Ba", "6c", 0, 0, 0.3485], ["Ba", "6c", 0, 0, 0.4494], ["Ag", "6c", 0, 0, 0.2004], ["Ag", "6c", 0, 0, 0.3987], ["Au", "3a", 0, 0, 0]], "relaxed_in": "r²SCAN", "starting_structure": "a calculated one from the Alexandria database"}, "values": {"mean_charges_e": null}, "ground_state": {"method": "r²SCAN", "program": "our DFT code", "energy_above_hull_meV_per_atom": 58, "magnetic_order": "ferromagnetic"}, "notes_on_the_results": {"notes": ["A run for this analysis departs from the ground state's: a moment differs by 1.62 μB. So one of the two isn't converged, or they are in different states. For that reason its figures, which follow, don't count as the crystal's values.", "Bader charges, in e, as each element's mean: Ba +0.94, Ag −1.84 and Au −2.05.", "The atoms' regions have mean volumes, in Å³, of: Ba 38.6, Ag 55.5 and Au 53.8.", "The remaining notes are on the crystal's structure and ground state.", "DFT often gives a metal weak moments that the real one lacks, so this one's may not be real."]}, "run_times": {"this_property": ["Our DFT code, r²SCAN single point with Bader charges (15 atoms, 169 k-points, spin-polarised): 4.1 min on 16 vCPUs (Intel Xeon)."]}}